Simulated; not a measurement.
{"formula": "GaAlO3", "space_group": "Pna2_1", "property": "large polarons", "method": {"name": "r²SCAN, by Fröhlich's model and Feynman's solution of it, from the band masses, the Born charges and the vibrations at Γ", "program": "dft", "known_error": "In our tests on six simple semiconductors and halides, the electrons' coupling lay within 20% of the value that follows from measurements in five (listed by Devreese, arXiv:cond-mat/0004497) and was half of it in CuCl (whose measured phonon we took from memory), and holes, edges of d or f bands and compounds of Pb, Bi or Po weren't tested."}, "notes": ["Masses are in electron masses, at the polar phonons' energy from each band edge, and α is the Fröhlich coupling. The model leaves out short-range forces, which can trap a carrier whatever its α.", "The remaining notes are on the crystal's structure and ground state.", "The gap in r²SCAN is typically 20 to 30% too narrow, by our tests."], "caution": "Some of these results are doubtful; see the notes after them.", "structure": {"cell": {"a": 4.94, "b": 8.513, "c": 9.063}, "sites": [["Ga", "4a", 0.1811, 0.1495, 0], ["Ga", "4a", 0.1848, 0.8421, 0.1862], ["Al", "4a", 0.1787, 0.4659, 0.2016], ["Al", "4a", 0.1888, 0.1576, 0.4093], ["O", "4a", 0.0175, 0.6793, 0.0592], ["O", "4a", 0.0301, 0.3359, 0.0597], ["O", "4a", 0.0372, 0.0126, 0.5605], ["O", "4a", 0.1491, 0.8308, 0.8223], ["O", "4a", 0.1511, 0.5073, 0.7909], ["O", "4a", 0.1685, 0.155, 0.7954]], "relaxed_in": "r²SCAN", "starting_structure": "a calculated one from the Materials Project"}, "values": {"electron_frohlich_coupling": 1.86, "electron_polaron_binding_meV": 141, "electron_polaron_mass_m_e": 0.5, "hole_frohlich_coupling": 12.3, "hole_polaron_binding_meV": null, "hole_polaron_mass_m_e": null, "mean_longitudinal_polar_phonon_meV": 74}, "ground_state": {"method": "r²SCAN", "program": "dft", "energy_above_hull_meV_per_atom": 30, "magnetic_order": "none"}, "notes_on_the_results": {"notes": ["ε∞ is 3.43 and ε₀ is 14.5, and 1/ε∞ − 1/ε₀, as a mean over directions, is 0.223. The longitudinal polar modes that screen most lie between 34 and 105 meV. One mean stands for them only roughly.", "Electrons, at Γ: the conductivity mass is 0.35, and α uses ⟨√m⟩² = 0.35. Summed over the polar modes, α is 1.86, and with a mean phonon of 74 meV the length √(ħ/2mω) is 12.1 Å. The polaron is bound by 141 meV, and its mass is 0.50.", "Holes, at Γ: the conductivity mass is 8.6, and α uses ⟨√m⟩² = 15, over 2 bands. Summed over the polar modes, α is 12.28, and with a mean phonon of 74 meV the length √(ħ/2mω) is 1.8 Å. The polaron is bound by 1390 meV, and its mass is 44000. With the band's anisotropy, the coupling is taken to add to the polaron's mass as α = 23.03 would in a round band. The bands' mixing, which is left out, would make the polaron heavier. By direction and band, the masses run from about 1.6 to 190 or more, so one mass stands for them only roughly. The polaron's binding and mass count as no value, since so strongly coupled a carrier may well trap itself and hop, which a large polaron's model doesn't describe."]}, "run_times": {"this_property": ["r²SCAN DFPT Γ-point phonons, permittivity and Born charges with their ground state (40 atoms, 24 k-points, further k-points of its own for the field's response): 2.5 min on 16 vCPUs (AMD EPYC).", "r²SCAN single point with band energies, 2 runs (40 atoms, 24 k-points): 12 s (bands at 10 k-points) and 28 s (bands at 56 k-points) on 16 vCPUs (AMD EPYC).", "Together these used 51 vCPU-minutes."]}}